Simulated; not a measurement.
{"formula": "AgGa(SO4)2", "space_group": "C2/m", "property": "phonon spectrum", "method": {"name": "harmonic phonons by finite displacements in r²SCAN", "program": "Our DFT code for the forces and phonopy 4.13 for the interpolation, with our own scripts for the force constants and sums", "known_error": "In our tests of r²SCAN, 11 of 136 crystals with a measured structure had an imaginary mode, and in 7 crystals whose lowest mode was at 20i to 73i cm⁻¹, VASP's lay within 9 cm⁻¹ of it."}, "notes": ["The LO–TO splitting is from Born charges and ε∞ found by perturbation theory in our DFT code with r²SCAN.", "The optical frequencies at Γ are without the shift of the longitudinal modes.", "The zone's boundary is listed only where a wave doubles the cell.", "The dispersion's lines are in the reciprocal axes of the conventional cell, and run from Γ up to the wave that doubles the primitive cell. A point with * is interpolated, which is least sure for the lowest branches, and can make a real mode imaginary. At ζ = 0 the longitudinal modes have their shift for that direction. On a superlattice under 10 Å across, a low mode with * can be off by half or more, as one was in our test of HfVGe. Here the interpolation may well make the lowest modes too soft.", "A negative frequency is an imaginary one.", "Wavevectors q are in the reciprocal axes of the conventional cell.", "The remaining notes are on the crystal's structure and ground state.", "r²SCAN puts Cu's and Ag's filled d levels too high, so such a compound's gap is typically 0.8 to 1.5 eV too narrow, and can close."], "caution": "Some of these results are doubtful; see the notes after them.", "values": {"has_imaginary_modes": true, "most_imaginary_frequency_cm-1": -24, "most_imaginary_at": "q = (2/3, 0, −1/3)", "highest_frequency_cm-1": 1293, "optical_frequencies_at_gamma_cm-1": [45, 64, 74, 109, 110, 151, 175, 179, 190, 197, 246, 258, 260, 333, 351, 441, 444, 484, 485, 581, 589, 590, 593, 672, 674, 971, 1002, 1009, 1011, 1071, 1090, 1219, 1283], "highest_longitudinal_frequency_at_gamma_cm-1": 1293, "frequencies_at_zone_boundary_cm-1": {"q = (0, 0, 1/2)": [-11, 30, 51, 58, 59, 79, 104, 122, 158, 161, 181, 189, 190, 255, 259, 268, 332, 378, 441, 444, 482, 487, 584, 589, 591, 592, 674, 693, 972, 1005, 1009, 1009, 1071, 1098, 1286, 1289], "q = (1, 0, 1/2)": [-6, 64, 69, 86, 92, 99, 132, 133, 163, 175, 196, 224, 238, 239, 252, 283, 287, 341, 437, 459, 459, 508, 580, 582, 595, 597, 665, 683, 982, 1006, 1012, 1017, 1128, 1176, 1235, 1258], "q = (1, 0, 0)": [18, 39, 40, 89, 95, 126, 129, 153, 154, 163, 196, 223, 227, 246, 260, 282, 289, 342, 441, 453, 456, 510, 581, 582, 596, 596, 670, 679, 980, 1005, 1014, 1019, 1126, 1183, 1235, 1258], "q = (1/2, 1/2, 0)": [46, 47, 67, 95, 116, 123, 135, 142, 172, 185, 213, 231, 244, 250, 264, 281, 282, 349, 429, 436, 484, 500, 575, 590, 598, 602, 663, 678, 982, 996, 1035, 1037, 1092, 1190, 1238, 1245], "q = (1/2, 1/2, 1/2)": [50, 58, 59, 89, 106, 137, 143, 150, 170, 182, 203, 227, 241, 255, 264, 280, 285, 345, 431, 434, 488, 497, 574, 592, 594, 605, 668, 675, 983, 995, 1031, 1047, 1092, 1168, 1246, 1250]}, "dispersion_cm-1": {"(ζ, 0, 0)": {"ζ = 0": [0, 0, 0, 45, 64, 78, 109, 110, 151, 175, 179, 190, 201, 258, 260, 293, 333, 364, 441, 447, 484, 485, 589, 590, 593, 594, 673, 674, 971, 1009, 1011, 1014, 1071, 1180, 1236, 1283], "ζ = 1/2*": [18, 41, 44, 65, 74, 97, 109, 125, 155, 187, 189, 203, 214, 244, 275, 279, 309, 347, 442, 452, 465, 503, 583, 583, 596, 598, 667, 684, 975, 1009, 1015, 1016, 1095, 1183, 1235, 1270], "ζ = 1": [18, 39, 40, 89, 95, 126, 129, 153, 154, 163, 196, 223, 227, 246, 260, 282, 289, 342, 441, 453, 456, 510, 581, 582, 596, 596, 670, 679, 980, 1005, 1014, 1019, 1126, 1183, 1235, 1258]}, "(0, ζ, 0)": {"ζ = 0": [0, 0, 0, 53, 64, 74, 109, 111, 151, 175, 179, 197, 224, 246, 260, 321, 333, 351, 441, 444, 485, 486, 581, 589, 590, 598, 672, 674, 971, 1002, 1009, 1071, 1090, 1157, 1219, 1283], "ζ = 1/2*": [46, 48, 76, 90, 121, 127, 151, 169, 174, 180, 190, 228, 229, 252, 270, 279, 310, 327, 431, 435, 482, 501, 571, 586, 594, 607, 668, 672, 991, 992, 1037, 1052, 1090, 1175, 1236, 1248], "ζ = 1": [18, 39, 40, 89, 95, 126, 129, 153, 154, 163, 196, 223, 227, 246, 260, 282, 289, 342, 441, 453, 456, 510, 581, 582, 596, 596, 670, 679, 980, 1005, 1014, 1019, 1126, 1183, 1235, 1258]}, "(0, 0, ζ)": {"ζ = 0": [0, 0, 0, 45, 64, 74, 110, 129, 151, 175, 179, 190, 197, 254, 258, 260, 333, 377, 441, 445, 484, 485, 584, 589, 590, 593, 674, 693, 971, 1005, 1009, 1011, 1071, 1098, 1283, 1291], "ζ = 1/4*": [19, 25, 28, 48, 67, 69, 115, 121, 155, 170, 177, 190, 194, 254, 259, 264, 333, 377, 441, 444, 482, 486, 584, 589, 590, 592, 674, 693, 971, 1005, 1009, 1010, 1071, 1098, 1284, 1290], "ζ = 1/2": [-11, 30, 51, 58, 59, 79, 104, 122, 158, 161, 181, 189, 190, 255, 259, 268, 332, 378, 441, 444, 482, 487, 584, 589, 591, 592, 674, 693, 972, 1005, 1009, 1009, 1071, 1098, 1286, 1289]}}, "density_of_states": {"bin_width_cm-1": 100, "percent_of_modes": [13, 18, 15, 4, 10, 11, 7, 0, 0, 4, 9, 4, 6], "percent_imaginary": 0.1}, "mean_frequency_cm-1": null, "zero_point_energy_meV_per_atom": null, "vibrational_entropy_J_per_K_mol_atoms": null, "isochoric_heat_capacity_J_per_K_mol_atoms": null}, "structure": {"cell": {"a": 7.945, "b": 5.131, "c": 7.265, "beta": 91.77}, "sites": [["Ag", "2a", 0, 0, 0], ["Ga", "2c", 0, 0, 0.5], ["S", "4i", 0.3608, 0, 0.7129], ["O", "4i", 0.2386, 0, 0.5553], ["O", "4i", 0.2874, 0, 0.8919], ["O", "8j", 0.0291, 0.2645, 0.3056]], "relaxed_in": "r²SCAN", "starting_structure": "a calculated one from the Materials Project"}, "ground_state": {"method": "r²SCAN", "program": "our DFT code", "energy_above_hull_meV_per_atom": 0, "magnetic_order": "none"}, "notes_on_the_results": {"notes": ["The force constants are from frozen waves at 6 distinct wavevectors, on a superlattice that is at least 9 Å across. One more wave was calculated, where the interpolation was imaginary.", "There are imaginary modes at 3 of the 7 wavevectors that were calculated. The lowest calculated mode is 24i cm⁻¹ at q = (2/3, 0, −1/3). It has 56% of its kinetic energy on O and 41% on Ag. O moves furthest. So the crystal would probably distort at 0 K, unless zero-point motion prevents it. Heat can make such a structure stable, which harmonic phonons can't show.", "The sums over the modes don't count as values, since they need every mode to be real. With every imaginary mode taken as a real one of the same size, the sums over the zone give a mean frequency of 486 cm⁻¹, a zero-point energy of 90.4 meV per atom, and at 298 K an entropy of 19.4 and a heat capacity of 16.4 J/(K·mol of atoms). The lowest gap in the spectrum runs from 383 to 429 cm⁻¹."]}, "run_times": {"this_property": ["Our DFT code, r²SCAN single point, 28 runs (12 atoms): from 11 s to 20 s (both of those: 128 k-points) on 4 vCPUs (AMD EPYC), summing to 8.0 min.", "Our DFT code, r²SCAN single point, 98 runs: from 8 s to 16 s (both of those: 36 atoms, 24 k-points) on 16 vCPUs (AMD EPYC), summing to 20 min.", "Our DFT code, r²SCAN DFPT permittivity and Born charges with their ground state (12 atoms, 60 k-points, further k-points of its own for the field's response): 11 s on 16 vCPUs (AMD EPYC).", "phonopy, phonon spectrum and thermal properties from given force constants (12 atoms): 5 s on 4 vCPUs (AMD EPYC).", "phonopy, phonon density of states from given force constants (12 atoms): 3 s on 4 vCPUs (AMD EPYC).", "phonopy, phonon dispersion from given force constants (12 atoms): 1 s on 4 vCPUs (AMD EPYC).", "Together these used 6.0 vCPU-hours."]}}